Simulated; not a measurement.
{"formula": "Li5Ni4FeO10", "space_group": "C2/m", "property": "relaxed structure and formation energy", "method": {"name": "r²SCAN+U (U = 2.4 eV on Ni and 2.5 eV on Fe)", "program": "dft", "known_error": "On oxides and halides with a U in our tests, it missed measured formation enthalpies by 0.03 eV per atom and volumes by 1% on average. Its competing phases and elements may have used any of our builds. Put on one zero, their energies agreed within 0.13 meV per atom in nine of ten, but about one magnetic run in fifty ended in another state."}, "notes": ["A learned potential took the relaxation's first steps, and DFT finished it. No distortion of lower symmetry was looked for, except any that an order of spins or orbitals brings, so the crystal may be unstable against one.", "The hull is built from a list of measured and predicted phases of these elements, in the same method. Most of those were relaxed by a learned potential and then loosely by DFT, which in a few left the potential's cell as it was.", "The energies of the metals with a U, and of O₂, F₂ and Cl₂, each have a shift that is fitted to measured formation enthalpies.", "A label such as Li1 counts that element's sites, in the structure's order.", "The formation energy is relative to bcc Li, Ni's fitted energy, Fe's fitted energy and O₂'s fitted energy.", "In our tests on oxides, the gap in r²SCAN with a U missed measured ones by 0.5 eV on average, and was about as often too wide as too narrow.", "r²SCAN+U can choose the wrong magnetic order, or give one to a crystal that really has none.", "With a U, an order of the d orbitals can distort a crystal far more than it really does."], "caution": "Some of these results are doubtful; see the notes after them.", "structure": {"cell": {"a": 5.134, "b": 2.807, "c": 23.669, "beta": 91.68}, "sites": [["Li", "2a", 0, 0, 0], ["Li", "4i", 0.2001, 0, 0.6037], ["Li", "4i", 0.4024, 0, 0.1983], ["Ni", "4i", 0.104, 0, 0.2974], ["Ni", "4i", 0.2988, 0, 0.9009], ["Fe", "2d", 0, 0.5, 0.5], ["O", "4i", 0.0672, 0, 0.1438], ["O", "4i", 0.1619, 0, 0.4518], ["O", "4i", 0.2621, 0, 0.7472], ["O", "4i", 0.3352, 0, 0.0545], ["O", "4i", 0.4703, 0, 0.3422]], "relaxed_in": "r²SCAN+U (U = 2.4 eV on Ni and 2.5 eV on Fe)", "before_relaxation": {"source": "a calculated one from the Materials Project", "space_group": "R-3m", "cell": {"a": 2.907, "c": 71.898}, "sites": [["Li", "3a", 0, 0, 0], ["Li", "6c", 0, 0, 0.2006], ["Li", "6c", 0, 0, 0.3999], ["Ni", "6c", 0, 0, 0.0996], ["Ni", "6c", 0, 0, 0.3], ["Fe", "3b", 0, 0, 0.5], ["O", "6c", 0, 0, 0.0484], ["O", "6c", 0, 0, 0.1509], ["O", "6c", 0, 0, 0.2488], ["O", "6c", 0, 0, 0.3516], ["O", "6c", 0, 0, 0.4478]]}}, "values": {"formation_energy_eV_per_atom": -1.582, "energy_above_hull_meV_per_atom": 17, "band_gap_eV": 0.31, "density_g_per_cm3": 4.73, "volume_Å3_per_atom": 8.52, "magnetic_order": "ferromagnetic", "kind_of_order_is_decided_in_this_method": false, "net_moment_μB_per_formula_unit": 9.0, "dimensions_of_bonding": 3, "is_polar": false, "nearest_neighbours_Å": {"Ni–O": 1.9, "Fe–O": 2.0, "Li–O": 2.06}, "neighbours": {"Li1, Li2 and Li3": "6 O at 2.06 to 2.24 Å [LiO₆ octahedron, angles 84 to 96°]", "Ni1 and Ni2": "6 O (4 at 1.90 and 2 at 2.13 Å) [NiO₆ octahedron, uneven bonds, angles 85 to 95°]", "Fe": "6 O (4 at 2.00 and 2 at 2.05 Å) [FeO₆ octahedron]", "O1, O3, O4 and O5": "3 Ni (2 at 1.90 and 1 at 2.13 Å) and 3 Li at 2.09 to 2.12 Å", "O2": "3 Fe (2 at 2.00 and 1 at 2.05 Å) and 3 Li (2 at 2.06 and 1 at 2.24 Å)"}, "shortest_distances_of_other_pairs_Å": {"Li–Li": 2.81, "Ni–Ni": 2.81, "Fe–Fe": 2.81, "Li–Ni": 2.84, "Li–Fe": 2.94}, "lowest_mixture_of_other_formulas": [{"formula": "Li2NiO3", "space_group": "C2/m", "share_of_atoms": 0.6, "formation_energy_eV_per_atom": -1.604, "structure_is_from": "the Materials Project"}, {"formula": "NiO", "space_group": "Fm-3m", "share_of_atoms": 0.2, "formation_energy_eV_per_atom": -1.234, "structure_is_from": "the Materials Project"}, {"formula": "LiFeO2", "space_group": "I4_1/amd", "share_of_atoms": 0.2, "formation_energy_eV_per_atom": -1.949, "structure_is_from": "the Materials Project"}], "energy_above_that_mixture_meV_per_atom": 17}, "notes_on_the_results": {"notes": ["The crystal's relaxation began in space group R-3m with 20 atoms in the primitive cell, and didn't keep that symmetry.", "Through their 6 O, Li1 and Li3 each share edges with 6 Li and 6 Ni, and corners with 6 Ni. Through its 6 O, Li2 shares edges with 6 Li, 3 Ni and 3 Fe, and corners with 3 Ni and 3 Fe. Through its 6 O, each Ni shares edges with 6 Li and 6 Ni, and corners with 6 Li. Through its 6 O, Fe shares edges with 6 Li and 6 Fe, and corners with 6 Li.", "No other structure of this formula was found to lie lower.", "The magnetic order is undecided, since the lowest states are too close to rank with confidence.", "The gap depends on the order: in r²SCAN+U and on the same k-points, another state, with a net moment of 2.0 μB per formula unit, has a gap that is 0.06 eV wider.", "Occupations of the d shells' natural orbitals, out of 1 for each spin, with U = 2.5 eV on Fe and 2.4 eV on Ni: Ni1, majority 1.00 × 3, 0.99, 0.59 and minority 1.00 × 3, 0.36, 0.24; Ni2, majority 1.00 × 3, 0.99, 0.59 and minority 1.00 × 3, 0.36, 0.24; Fe, majority 1.00 × 3, 0.99 × 2 and minority 0.29, 0.27, 0.10, 0.09, 0.08.", "The electrons with a U may settle in several states, and this is the lowest that a search found in this cell. The orbitals with a U have less symmetry than the starting structure, and the atoms were free to follow.", "Whether the band gap is direct is left open, since the calculated cell is nearly 5 copies of a smaller one, whose bands it folds together."]}, "run_times": {"relaxation_and_ground_state": ["The learned potential PET-OMat, first guess at the structure, which DFT may not use (20 atoms): 13 s on 4 vCPUs (AMD EPYC).", "r²SCAN+U single point, 36 runs (20 atoms): from 10 s (81 k-points, light settings) to 1.9 min (64 k-points, spin-polarised) on 4 vCPUs (Intel Xeon), summing to 18 min.", "r²SCAN+U single point, 56 runs (spin-polarised): from 8 s (20 atoms, 96 k-points, light settings) to 18 min (80 atoms, 784 k-points) on 16 vCPUs (Intel Xeon), summing to 85 min.", "r²SCAN+U search for the lowest filling of the orbitals, 5 runs (20 atoms, 25 k-points, spin-polarised, light settings): 16 to 79 s each on 4 vCPUs (Intel Xeon), summing to 3.2 min.", "r²SCAN+U relaxation, 12 runs (spin-polarised): from 16 s (20 atoms, 289 k-points, 4 steps) to 8.7 min (40 atoms, 768 k-points, 6 steps) on 16 vCPUs (Intel Xeon), summing to 32 min.", "r²SCAN+U single point with band energies, 3 runs (20 atoms, 384 k-points, spin-polarised): from 32 s (bands at 17 k-points) to 50 s (bands at 212 k-points) on 16 vCPUs (Intel Xeon), summing to 2.0 min.", "Together these used 33 vCPU-hours."]}}